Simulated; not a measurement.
{"formula": "KSbH2Br8", "space_group": "P-1", "property": "Bader charges", "method": {"name": "r²SCAN+rVV10, with Bader's analysis of the density", "program": "our DFT code", "known_error": "In our tests on over 100 crystals, our DFT code's and VASP's mean charges of an element differed by 0.01 e in the median, and by about 0.3 e at most, in perchlorates, where our DFT code's match a calculation with all the electrons."}, "notes": ["Sites are numbered by element in the order of the structure's list, and are given only where an element's atoms differ by 0.05 e or more.", "A Bader charge is not an oxidation state: in a salt it's usually smaller, and in an alloy it also counts how the atoms share the space.", "Our own script averages the atoms' charges, and gives any maximum of the density on a bond between two like atoms of a non-metal or metalloid to those atoms.", "The values leave out spin–orbit coupling.", "The remaining notes are on the crystal's structure and ground state.", "The gap of a halide in r²SCAN+rVV10 is typically 25 to 35% too narrow, by our tests."], "caution": "The crystal's structure or ground state is in some doubt; see the notes after the results.", "values": {"mean_charges_e": {"K": 0.87, "Sb": 1.83, "H": 0.21, "Br": -0.39}, "charges_of_unlike_sites_e": {"Br1": -0.47, "Br2": -0.44, "Br3": -0.41, "Br4": -0.24}, "mean_basin_volumes_Å3": {"K": 23.4, "Sb": 15.2, "H": 5.3, "Br": 38.3}}, "structure": {"cell": {"a": 6.719, "b": 6.806, "c": 8.98, "alpha": 116.05, "beta": 94.42, "gamma": 98.92}, "sites": [["K", "1a", 0, 0, 0], ["Sb", "1b", 0, 0, 0.5], ["H", "2i", 0.4573, 0.5142, 0.7789], ["Br", "2i", 0.0429, 0.6902, 0.2113], ["Br", "2i", 0.1786, 0.8091, 0.6469], ["Br", "2i", 0.3486, 0.2282, 0.5078], ["Br", "2i", 0.513, 0.7219, 0.9342]], "relaxed_in": "r²SCAN+rVV10", "starting_structure": "a calculated one from the Alexandria database"}, "ground_state": {"method": "r²SCAN+rVV10", "program": "our DFT code", "energy_above_hull_meV_per_atom": 19, "magnetic_order": "none"}, "notes_on_the_results": {"notes": ["The remaining notes are on the crystal's structure and ground state.", "The crystal's relaxation moved far from the starting structure."]}, "run_times": {"this_property": ["Our DFT code, r²SCAN+rVV10 single point with Bader charges (12 atoms, 120 k-points): 21 s on 16 vCPUs (Intel Xeon)."]}}